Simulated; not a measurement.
{"formula": "Ca2YCu", "space_group": "P4mm", "property": "Bader charges", "method": {"name": "r²SCAN, with Bader's analysis of the density", "program": "our DFT code", "known_error": "In our tests on over 100 crystals, our DFT code's and VASP's mean charges of an element differed by 0.01 e in the median, and by about 0.3 e at most, in perchlorates, where our DFT code's match a calculation with all the electrons."}, "notes": ["Sites are numbered by element in the order of the structure's list, and are given only where an element's atoms differ by 0.05 e or more.", "A Bader charge is not an oxidation state: in a salt it's usually smaller, and in an alloy it also counts how the atoms share the space.", "Our own script averages the atoms' charges, and gives any maximum of the density on a bond between two like atoms of a non-metal or metalloid to those atoms.", "Electrons between the atoms, as in an electride, count as an atom's unless the density has a maximum there.", "The remaining notes are on the crystal's structure and ground state.", "r²SCAN can give a metal moments that are too large, or that the real one lacks, and can choose the wrong order."], "caution": "The crystal's structure or ground state is in some doubt; see the notes after the results.", "structure": {"cell": {"a": 3.587, "c": 9.479}, "sites": [["Ca", "1a", 0, 0, 0], ["Ca", "1b", 0.5, 0.5, 0.3371], ["Y", "1a", 0, 0, 0.646], ["Cu", "1b", 0.5, 0.5, 0.7984]], "relaxed_in": "r²SCAN", "starting_structure": "a calculated one from the Alexandria database"}, "values": {"mean_charges_e": {"Ca": 0.96, "Y": 0.14, "Cu": -2.06}, "charges_of_unlike_sites_e": {"Ca1": 1.04, "Ca2": 0.87}, "mean_basin_volumes_Å3": {"Ca": 23.0, "Y": 39.7, "Cu": 36.2}}, "ground_state": {"method": "r²SCAN", "program": "our DFT code", "energy_above_hull_meV_per_atom": 87, "magnetic_order": "ferromagnetic", "kind_of_order_is_decided_in_this_method": false}, "notes_on_the_results": {"notes": ["The remaining notes are on the crystal's structure and ground state.", "The magnetic order is undecided, since no order with opposed spins was tried."]}, "run_times": {"this_property": ["Our DFT code, r²SCAN single point with Bader charges (4 atoms, 1,690 k-points, spin-polarised): 2.9 min on 4 vCPUs (Intel Xeon)."]}}